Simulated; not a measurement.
{"formula": "Hf5Ni2Ir", "space_group": "I4/mcm", "property": "Bader charges", "method": {"name": "r²SCAN, with Bader's analysis of the density", "program": "our DFT code", "known_error": "In our tests on over 100 crystals, our DFT code's and VASP's mean charges of an element differed by 0.01 e in the median, and by about 0.3 e at most, in perchlorates, where our DFT code's match a calculation with all the electrons."}, "notes": ["Sites are numbered by element in the order of the structure's list, and are given only where an element's atoms differ by 0.05 e or more.", "A Bader charge is not an oxidation state: in a salt it's usually smaller, and in an alloy it also counts how the atoms share the space.", "Our own script averages the atoms' charges, and gives any maximum of the density on a bond between two like atoms of a non-metal or metalloid to those atoms.", "Electrons between the atoms, as in an electride, count as an atom's unless the density has a maximum there.", "The values leave out spin–orbit coupling."], "structure": {"cell": {"a": 6.476, "c": 13.803}, "sites": [["Hf", "4c", 0, 0, 0], ["Hf", "16l", 0.1723, 0.6723, 0.149], ["Ni", "8h", 0.3702, 0.8702, 0], ["Ir", "4a", 0, 0, 0.25]], "relaxed_in": "r²SCAN", "starting_structure": "a calculated one from the Alexandria database"}, "values": {"mean_charges_e": {"Hf": 1.29, "Ni": -1.68, "Ir": -3.1}, "charges_of_unlike_sites_e": {"Hf1": 1.15, "Hf2": 1.33}, "mean_basin_volumes_Å3": {"Hf": 15.6, "Ni": 18.6, "Ir": 29.6}}, "ground_state": {"method": "r²SCAN", "program": "our DFT code", "energy_above_hull_meV_per_atom": 41, "magnetic_order": "none"}, "run_times": {"this_property": ["Our DFT code, r²SCAN single point with Bader charges (16 atoms, 392 k-points): 18 s on 16 vCPUs (AMD EPYC)."]}}